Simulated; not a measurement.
{"formula": "Sr2CaTeO6", "space_group": "P2_1/c", "property": "spin–orbit splittings at the band edges", "method": {"name": "r²SCAN with spin–orbit coupling", "program": "dft", "known_error": "In our tests on 11 semiconductors with no atom heavier than tellurium, r²SCAN's split-off energies were typically 5% under the measured ones (in Carrier and Wei, arXiv:cond-mat/0403409), while its gaps are usually too narrow, and its spin splittings have had only one test against measurement (Sakano et al., arXiv:1205.3005)."}, "notes": ["The bands, and so the gap, were made self-consistent with spin–orbit coupling, with no atom moved.", "The crystal has an inversion, which with time reversal keeps every level twofold, so no band's spins are split.", "Coordinates of k are in the reciprocal axes of the conventional cell.", "The remaining notes are on the crystal's structure and ground state.", "The gap in r²SCAN is typically 20 to 30% too narrow, by our tests."], "values": {"r²SCAN_gap_without_the_coupling_eV": 4.33, "r²SCAN_gap_with_the_coupling_eV": 4.34, "valence_top_at": "zone-boundary point k = (0.5, 0, 0)", "conduction_bottom_at": "Γ", "valence_spin_splitting_meV": 0, "valence_spin_splitting_coefficient_α_eV_Å": 0, "conduction_spin_splitting_meV": 0, "conduction_spin_splitting_coefficient_α_eV_Å": 0}, "measured": ["Measured: band gap 3.75 eV (monoclinic double perovskite, ceramic, UV-vis diffuse reflectance)."], "structure": {"cell": {"a": 5.794, "b": 5.858, "c": 10.038, "beta": 125.04}, "sites": [["Sr", "4e", 0.2579, 0.0366, 0.7498], ["Ca", "2a", 0, 0, 0], ["Te", "2d", 0.5, 0, 0.5], ["O", "4e", 0.1958, 0.0227, 0.2723], ["O", "4e", 0.2725, 0.6921, 0.0379], ["O", "4e", 0.3557, 0.2338, 0.0434]], "relaxed_in": "r²SCAN", "starting_structure": "a measured one from the Crystallography Open Database"}, "ground_state": {"method": "r²SCAN", "program": "dft", "energy_above_hull_meV_per_atom": 0, "magnetic_order": "none"}, "notes_on_the_results": {"notes": ["Without the coupling, neither edge is a threefold level that lies clear of the other bands, so no split-off energy is given."]}, "run_times": {"this_property": ["r²SCAN+SOC single point with band energies (20 atoms, 36 k-points, with a search for the band edges over many further k-points): 5.7 min on 16 vCPUs (AMD EPYC)."]}}